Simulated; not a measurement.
{"formula": "Sr2Cu6As3", "space_group": "P-62m", "property": "plasma frequency and Fermi velocity", "method": {"name": "r²SCAN", "program": "The DFT code and BoltzTraP2 26.3.1", "known_error": "In our tests on 28 metals, its plasma frequencies missed the measured ones by 13% in the median and were mostly too high, most of all in the magnets Fe and FeSn, at 1.7 and 2.6 times the measured."}, "notes": ["BoltzTraP2 interpolated the bands from 108 irreducible k-points. The sums over the Fermi surface are at 300 K, without spin–orbit coupling. The plasma frequency is Drude's, unscreened. All electrons are taken to have one mean free path λ, which isn't calculated. Correlations that make electrons heavier are left out."], "caution": "Some of these results are doubtful; see the notes after them.", "values": {"plasma_frequency_eV": 2.54, "rms_fermi_velocity_1e5_m_per_s": 4.41, "resistivity_times_mean_free_path_1e-16_ohm_m2": 40.4, "lowest_plasma_frequency_eV": 1.01, "highest_plasma_frequency_eV": 4.16, "resistivity_times_mean_free_path_along_best_axis_1e-16_ohm_m2": 15.4, "resistivity_times_mean_free_path_along_worst_axis_1e-16_ohm_m2": 212}, "structure": {"cell": {"a": 7.666, "c": 4.159}, "sites": [["Sr", "2c", "1/3", "2/3", 0], ["Cu", "3f", 0.1894, 0, 0], ["Cu", "3g", 0.7955, 0, 0.5], ["As", "3g", 0.3588, 0, 0.5]], "relaxed_in": "r²SCAN", "starting_structure": "a calculated one from the Alexandria database"}, "ground_state": {"method": "r²SCAN", "program": "dft", "energy_above_hull_meV_per_atom": 74, "magnetic_order": "none"}, "notes_on_the_results": {"notes": ["The plasma frequency is 1.01 eV in the ab plane and 4.16 along c, with a root mean square of 2.54. On their own k-mesh, these sums have 0.24 states per eV and atom at the Fermi level.", "The resistivity times λ is 212 × 10⁻¹⁶ Ω m² in the ab plane and 15.4 along c, with a harmonic mean of 40.4.", "Its free electrons move almost only along one direction. Such a metal often opens a gap by a Peierls distortion, which needs a larger cell or less symmetry than the relaxation allows."]}, "run_times": {"this_property": ["r²SCAN single point with band energies (11 atoms, 250 k-points, bands at 42 k-points): 34 s on 4 vCPUs (Intel Xeon).", "r²SCAN single point with band energies, 2 runs (11 atoms, 250 k-points): 26 s (bands at 108 k-points) and 75 s (bands at 320 k-points) on 16 vCPUs (Intel Xeon).", "BoltzTraP2, band interpolation and Boltzmann transport, 2 runs (11 atoms, 5 bands): 3 s (42 irreducible k-points) and 3 s (108 irreducible k-points) on 4 vCPUs (AMD EPYC).", "Together these used 30 vCPU-minutes."]}}